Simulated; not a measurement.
{"series": "Exchange of hydroxide, oxide or water for C₂H₅NO₂, to give M(IV) with 1 × acetohydroxamate, at a net charge of −1", "what_changes": "the element M", "about": "These values are gathered from the members' own records, and the series may have further members that aren't given here. A pair of members is compared in the methods that have both. The methods disagree on it if two put it in opposite orders, each by more than any stated margin, and it's otherwise too close to tell if one is within that margin. Signs are counted likewise. A percentage is null where the mean size is within the margin. Agreement between methods doesn't show that they're right.", "quantities": [{"quantity": "log₁₀ K of exchange, with 12 outer waters", "methods_and_checks": ["Single points in def2-TZVPD and SMD water, with any CCSD(T) in a local approximation (DLPNO) and near its basis limit, on B3LYP-D4's structures and vibrations of the lowest forms that a learned potential proposed, at 25 °C. Any CCSD(T) has ωB97M-V's outer waters. All methods share their arrangements, which scatter by about 6 kJ/mol a solute, so small differences between members may be chance. We found too few measured constants of this sort to check it. As a rough guide, this is the check of our binding constants. Against 553 binding constants that were measured, or follow from measured constants, ωB97M-V's values with 12 outer waters were 2.5 powers of ten off on average (50% of their mean size), with a mean error of +1.8."], "members": [{"member": "Si", "note": "[SiO(OH)₃]⁻ + C₂H₅NO₂ ⇌ [Si(C₂H₃NO₂)(OH)₃]⁻ + H₂O.", "ωB97M-V": 0.1, "PBE0-D3(BJ)": -1.8, "r²SCAN-D4": -1.5, "CCSD(T)": 2.0}, {"member": "Ge", "note": "[Ge(OH)₅]⁻ + C₂H₅NO₂ ⇌ [Ge(C₂H₃NO₂)(OH)₃]⁻ + 2 H₂O.", "ωB97M-V": 5.3, "PBE0-D3(BJ)": 5.8, "r²SCAN-D4": 5.4, "CCSD(T)": 8.2}], "agreement": {"margin": 0.5, "all methods": {"on_each_member's_sign": {"agree": 1, "disagree": 1}, "on_each_pair's_order": {"agree": 1, "disagree": 0}}, "PBE0-D3(BJ) against ωB97M-V": {"on_each_member's_sign": {"agree": 1, "disagree": 0, "too_close_to_tell": 1}, "on_each_pair's_order": {"agree": 1, "disagree": 0}, "mean_difference": -0.7, "mean_absolute_difference_as_percent_of_the_mean_size": 44.4, "mean_absolute_difference_in_changes_between_members_as_percent_of_their_mean_size": 46.2}, "r²SCAN-D4 against ωB97M-V": {"on_each_member's_sign": {"agree": 1, "disagree": 0, "too_close_to_tell": 1}, "on_each_pair's_order": {"agree": 1, "disagree": 0}, "mean_difference": -0.75, "mean_absolute_difference_as_percent_of_the_mean_size": 31.5, "mean_absolute_difference_in_changes_between_members_as_percent_of_their_mean_size": 32.7}, "CCSD(T) against ωB97M-V": {"on_each_member's_sign": {"agree": 1, "disagree": 0, "too_close_to_tell": 1}, "on_each_pair's_order": {"agree": 1, "disagree": 0}, "mean_difference": 2.4, "mean_absolute_difference_as_percent_of_the_mean_size": 88.9, "mean_absolute_difference_in_changes_between_members_as_percent_of_their_mean_size": 19.2}}}, {"quantity": "log₁₀ K of exchange, with no outer waters", "methods_and_checks": ["Single points in def2-TZVPD and SMD water, with any CCSD(T) in a local approximation (DLPNO) and near its basis limit, on B3LYP-D4's structures and vibrations of the lowest forms that a learned potential proposed, at 25 °C. Each species' form was chosen by ωB97M-V, allowing for outer waters, and so needn't be its lowest without them, or in another method. We found too few measured constants of this sort to check it. As a rough guide, this is the check of our binding constants. Against 553 binding constants that were measured, or follow from measured constants, ωB97M-V's values with no outer waters were 9.3 powers of ten off on average (185% of their mean size), with a mean error of +9.3."], "members": [{"member": "Si", "note": "[SiO(OH)₃]⁻ + C₂H₅NO₂ ⇌ [Si(C₂H₃NO₂)(OH)₃]⁻ + H₂O.", "ωB97M-V": 4.5, "PBE0-D3(BJ)": 3.3, "r²SCAN-D4": 3.8, "LC-ωPBE-D3(BJ)": 3.5, "CCSD(T)": 6.4}, {"member": "Ge", "note": "[Ge(OH)₅]⁻ + C₂H₅NO₂ ⇌ [Ge(C₂H₃NO₂)(OH)₃]⁻ + 2 H₂O.", "ωB97M-V": 6.4, "PBE0-D3(BJ)": 5.9, "r²SCAN-D4": 5.8, "LC-ωPBE-D3(BJ)": 5.6, "CCSD(T)": 9.2}], "agreement": {"margin": 0.5, "all methods": {"on_each_member's_sign": {"agree": 2, "disagree": 0}, "on_each_pair's_order": {"agree": 1, "disagree": 0}}, "PBE0-D3(BJ) against ωB97M-V": {"on_each_member's_sign": {"agree": 2, "disagree": 0}, "on_each_pair's_order": {"agree": 1, "disagree": 0}, "mean_difference": -0.85, "mean_absolute_difference_as_percent_of_the_mean_size": 15.6, "mean_absolute_difference_in_changes_between_members_as_percent_of_their_mean_size": 36.8}, "r²SCAN-D4 against ωB97M-V": {"on_each_member's_sign": {"agree": 2, "disagree": 0}, "on_each_pair's_order": {"agree": 1, "disagree": 0}, "mean_difference": -0.65, "mean_absolute_difference_as_percent_of_the_mean_size": 11.9, "mean_absolute_difference_in_changes_between_members_as_percent_of_their_mean_size": 5.3}, "LC-ωPBE-D3(BJ) against ωB97M-V": {"on_each_member's_sign": {"agree": 2, "disagree": 0}, "on_each_pair's_order": {"agree": 1, "disagree": 0}, "mean_difference": -0.9, "mean_absolute_difference_as_percent_of_the_mean_size": 16.5, "mean_absolute_difference_in_changes_between_members_as_percent_of_their_mean_size": 10.5}, "CCSD(T) against ωB97M-V": {"on_each_member's_sign": {"agree": 2, "disagree": 0}, "on_each_pair's_order": {"agree": 1, "disagree": 0}, "mean_difference": 2.35, "mean_absolute_difference_as_percent_of_the_mean_size": 43.1, "mean_absolute_difference_in_changes_between_members_as_percent_of_their_mean_size": 47.4}}}, {"quantity": "the product's shortest bond from the centre to that ligand, in Å", "methods_and_checks": ["B3LYP-D4 in C-PCM water, with no outer waters. Each species' form was chosen by ωB97M-V, allowing for outer waters, and so needn't be its lowest without them, or in another method."], "members": [{"member": "Si", "note": "In [Si(C₂H₃NO₂)(OH)₃]⁻.", "B3LYP-D4": 1.722}, {"member": "Ge", "note": "In [Ge(C₂H₃NO₂)(OH)₃]⁻.", "B3LYP-D4": 1.856}]}]}